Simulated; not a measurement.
{"formula": "Nb2TeO8", "space_group": "C2/m", "property": "Bader charges", "method": {"name": "r²SCAN, with Bader's analysis of the density", "program": "our DFT code", "known_error": "In our tests on over 100 crystals, our DFT code's and VASP's mean charges of an element differed by 0.01 e in the median, and by about 0.3 e at most, in perchlorates, where our DFT code's match a calculation with all the electrons."}, "notes": ["Sites are numbered by element in the order of the structure's list, and are given only where an element's atoms differ by 0.05 e or more.", "A Bader charge is not an oxidation state: in a salt it's usually smaller, and in an alloy it also counts how the atoms share the space.", "Our own script averages the atoms' charges, and gives any maximum of the density on a bond between two like atoms of a non-metal or metalloid to those atoms.", "The values leave out spin–orbit coupling.", "The remaining notes are on the crystal's structure and ground state.", "The gap in r²SCAN is typically 20 to 30% too narrow, by our tests."], "values": {"mean_charges_e": {"Nb": 2.83, "Te": 3.62, "O": -1.16}, "charges_of_unlike_sites_e": {"O1": -1.18, "O2": -1.08, "O3": -1.19}, "mean_basin_volumes_Å3": {"Nb": 10.6, "Te": 8.1, "O": 15.8}}, "structure": {"cell": {"a": 9.078, "b": 6.009, "c": 5.755, "beta": 96.58}, "sites": [["Nb", "4i", 0.3725, 0, 0.3023], ["Te", "2a", 0, 0, 0], ["O", "4i", 0.1589, 0, 0.2449], ["O", "4i", 0.3928, 0, 0.6188], ["O", "8j", 0.1013, 0.2223, 0.8427]], "relaxed_in": "r²SCAN", "starting_structure": "a calculated one from the Alexandria database"}, "ground_state": {"method": "r²SCAN", "program": "our DFT code", "energy_above_hull_meV_per_atom": 65, "magnetic_order": "none"}, "run_times": {"this_property": ["Our DFT code, r²SCAN single point with Bader charges (11 atoms, 240 k-points): 20 s on 4 vCPUs (AMD EPYC)."]}}